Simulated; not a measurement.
{"formula": "Rh2CuSn2", "space_group": "Pmma", "property": "relaxed structure and formation energy", "method": {"name": "r²SCAN", "program": "dft", "known_error": "On alloys and other crystals with few anions or none in our tests, it missed measured formation enthalpies by 0.05 eV per atom and volumes by 1.5% on average. Its competing phases and elements may have used any of our builds. Put on one zero, their energies agreed within 0.13 meV per atom in nine of ten, but about one magnetic run in fifty ended in another state."}, "notes": ["A learned potential took the relaxation's first steps, and DFT finished it. No distortion of lower symmetry was looked for, except any that an order of spins or orbitals brings, so the crystal may be unstable against one.", "The values with spin–orbit coupling rest on a further run, with no atom moved. All the others leave it out.", "The hull is built from a list of measured and predicted phases of these elements, in the same method. Most of those were relaxed by a learned potential and then loosely by DFT, which in a few left the potential's cell as it was.", "In our tests the cohesive energies of 22 transition metals missed by 0.4 eV per atom on average, and a compound carries its elements' errors in proportion.", "The states at the Fermi level are averaged over about 0.1 eV.", "A label such as Rh1 counts that element's sites, in the structure's order.", "The formation energy is relative to fcc Rh, fcc Cu and grey Sn.", "Our list of phases has no other structure of this formula, so none was compared.", "r²SCAN puts grey tin, the reference for Sn, about 0.1 eV per atom too far below white tin, the metal (against the real difference in Mehl et al., arXiv:2010.07168). So a metal's formation energy can be about 0.1 eV too high for each Sn atom, as our fit to measured intermetallics also finds, with a wide scatter. That changes its energy above the hull only where elemental Sn is a competing phase."], "structure": {"cell": {"a": 5.5, "b": 4.142, "c": 7.527}, "sites": [["Rh", "2a", 0, 0, 0], ["Rh", "2e", 0.25, 0, 0.354], ["Cu", "2d", 0, 0.5, 0.5], ["Sn", "2e", 0.25, 0, 0.6975], ["Sn", "2f", 0.25, 0.5, 0.133]], "relaxed_in": "r²SCAN", "before_relaxation": {"source": "a calculated one, made by putting other elements into a structure from the Materials Project or the Crystallography Open Database and relaxing it with the learned potential PET-OMat", "space_group": "Pmma", "cell": {"a": 5.559, "b": 4.207, "c": 7.545}, "sites": [["Rh", "2a", 0, 0, 0], ["Rh", "2e", 0.25, 0, 0.3516], ["Cu", "2d", 0, 0.5, 0.5], ["Sn", "2e", 0.25, 0, 0.6968], ["Sn", "2f", 0.25, 0.5, 0.1321]]}}, "values": {"formation_energy_eV_per_atom": -0.359, "energy_above_hull_meV_per_atom": 31, "cohesive_energy_eV_per_atom": 4.62, "band_gap_eV": 0.0, "states_at_fermi_level_per_eV_per_atom": 0.44, "unenhanced_sommerfeld_coefficient_mJ_per_K2_per_mol_of_atoms": 1.05, "density_g_per_cm3": 9.82, "volume_Å3_per_atom": 17.15, "magnetic_order": "none", "formation_energy_with_spin_orbit_eV_per_atom": -0.355, "band_gap_with_spin_orbit_eV": 0.0, "states_at_fermi_level_with_spin_orbit_per_eV_per_atom": 0.45, "dimensions_of_bonding": 3, "is_polar": false, "nearest_neighbours_Å": {"Rh–Sn": 2.59, "Rh–Cu": 2.72}, "neighbours": {"Rh1": "6 Sn (2 at 2.66 and 4 at 2.68 Å) and 4 Rh (2 at 2.75 and 2 at 3.00 Å)", "Rh2": "5 Sn (1 at 2.59, 2 at 2.66 and 2 at 2.78 Å), 4 Cu at 2.72 Å and 2 Rh at 3.00 Å", "Cu": "4 Rh at 2.72 Å, 2 Cu at 2.75 Å and 6 Sn (4 at 2.90 and 2 at 3.09 Å)", "Sn1": "5 Rh (1 at 2.59, 2 at 2.66 and 2 at 2.78 Å) and 4 Cu at 2.90 Å", "Sn2": "6 Rh (2 at 2.66 and 4 at 2.68 Å), 2 Cu at 3.09 Å and 2 Sn at 3.40 Å"}, "lowest_mixture_of_other_formulas": [{"formula": "RhSn", "space_group": "Pnma", "share_of_atoms": 0.8, "formation_energy_eV_per_atom": -0.488, "structure_is_by_analogy": true}, {"formula": "Cu", "share_of_atoms": 0.2}], "energy_above_that_mixture_meV_per_atom": 31}, "notes_on_the_results": {"notes": ["The RhSn in the mixture lies 27 meV per atom below a measured form, which is in space group P2_13 (COD 1538742).", "No lower state came from starting with parallel or opposed spins."]}, "run_times": {"relaxation_and_ground_state": ["The learned potential PET-MAD, first guess at the structure, which DFT may not use (10 atoms): 14 s on 4 vCPUs (Intel Xeon).", "r²SCAN single point, 8 runs (10 atoms): from 12 s (200 k-points, light settings) to 29 s (540 k-points) on 4 vCPUs (AMD EPYC), summing to 2.6 min.", "r²SCAN single point, 4 runs (spin-polarised, light settings): from 11 s (10 atoms, 200 k-points) to 18 s (20 atoms, 120 k-points) on 16 vCPUs (AMD EPYC), summing to 62 s.", "r²SCAN relaxation (10 atoms, 224 k-points, 5 steps): 16 s on 16 vCPUs (AMD EPYC).", "r²SCAN single point with band energies (10 atoms, 280 k-points, bands at 240 k-points): 11 s on 16 vCPUs (AMD EPYC).", "r²SCAN single point with density of states (10 atoms, 120 k-points, 960-point k-mesh for the density of states): 11 s on 16 vCPUs (AMD EPYC).", "r²SCAN+SOC single point with density of states (10 atoms, 120 k-points, 960-point k-mesh for the density of states): 29 s on 16 vCPUs (AMD EPYC).", "Together these used 46 vCPU-minutes."]}}